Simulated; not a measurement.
{"formula": "RbBeI3", "space_group": "C2/m", "property": "relaxed structure and formation energy", "method": {"name": "r²SCAN+rVV10", "program": "our DFT code"}, "notes": ["A learned potential took the relaxation's first steps, and DFT finished it. No distortion of lower symmetry was looked for, except any that an order of spins or orbitals brings, so the crystal may be unstable against one.", "The values with spin–orbit coupling rest on a further run, with no atom moved. All the others leave it out. In our tests on six compounds, our DFT code and VASP differed by 0.01 eV per atom on average in the coupling's effect on the formation energy.", "The hull is built from a list of measured and predicted phases of these elements, in the same method. Most of those were relaxed by a learned potential and then loosely by DFT, which in a few left the potential's cell as it was.", "A label such as I1 counts that element's sites, in the structure's order.", "The formation energy is relative to bcc Rb, hcp Be and solid I₂.", "Our list of phases has no other structure of this formula, so none was compared.", "The gap of a halide in r²SCAN+rVV10 is typically 25 to 35% too narrow, by our tests.", "With spin–orbit coupling a gap in r²SCAN+rVV10 is usually too narrow, so it needn't be nearer the real one than the gap without."], "structure": {"cell": {"a": 12.401, "b": 10.182, "c": 5.948, "beta": 93.21}, "sites": [["Rb", "4i", 0.1711, 0, 0.7513], ["Be", "4g", 0, 0.3445, 0], ["I", "4i", 0.3957, 0, 0.2172], ["I", "8j", 0.1179, 0.2158, 0.2403]], "relaxed_in": "r²SCAN+rVV10", "before_relaxation": {"source": "a calculated one from the Alexandria database", "space_group": "C2/m", "cell": {"a": 13.085, "b": 10.259, "c": 6.379, "beta": 96.95}, "sites": [["Rb", "4i", 0.1693, 0, 0.7668], ["Be", "4g", 0, 0.345, 0], ["I", "4i", 0.4047, 0, 0.1987], ["I", "8j", 0.1168, 0.216, 0.232]]}}, "values": {"formation_energy_eV_per_atom": -1.096, "energy_above_hull_meV_per_atom": 6, "cohesive_energy_eV_per_atom": 2.91, "band_gap_eV": 4.51, "gap_is_direct": true, "least_direct_gap_eV": 4.51, "density_g_per_cm3": 4.21, "volume_Å3_per_atom": 37.5, "magnetic_order": "none", "formation_energy_with_spin_orbit_eV_per_atom": -1.079, "band_gap_with_spin_orbit_eV": 4.27, "least_direct_gap_with_spin_orbit_eV": 4.27, "dimensions_of_bonding": 3, "is_polar": false, "nearest_neighbours_Å": {"Be–I": 2.38, "Rb–I": 3.73}, "neighbours": {"Rb": "10 I at 3.73 to 4.34 Å [2 more I at 5.16 Å]", "Be": "4 I (2 at 2.38 and 2 at 2.46 Å) [BeI₄ tetrahedron, angles 100 to 113°]", "I1": "2 Be at 2.46 Å (80° apart) and 2 Rb at 3.82 and 4.34 Å", "I2": "1 Be at 2.38 Å and 4 Rb at 3.73 to 4.21 Å"}, "shortest_distances_of_other_pairs_Å": {"Be–Be": 3.17}, "lowest_mixture_of_other_formulas": [{"formula": "Rb2BeI4", "space_group": "P2_1/m", "share_of_atoms": 0.7, "formation_energy_eV_per_atom": -1.295, "structure_is_by_analogy": true}, {"formula": "BeI2", "space_group": "I4_1/acd", "share_of_atoms": 0.3, "formation_energy_eV_per_atom": -0.65, "structure_is_from": "the Materials Project"}], "energy_above_that_mixture_meV_per_atom": 6}, "notes_on_the_results": {"notes": ["Through its 4 I, Be shares an edge with 1 Be. That count leaves out Rb.", "No moments survive from a start with parallel spins.", "The band gap is direct, at Γ."], "on_the_method": {"known_error": "On compounds with a large volume per atom in our tests, it missed measured formation enthalpies by 0.06 eV per atom and volumes by 1.7% on average. Its competing phases and elements may have used any of our builds. Put on one zero, their energies agreed within 0.13 meV per atom in nine of ten, but about one magnetic run in fifty ended in another state."}}, "run_times": {"relaxation_and_ground_state": ["The learned potential PET-MAD, first guess at the structure, which DFT may not use (10 atoms): 9 s on 4 vCPUs (AMD EPYC).", "Our DFT code, r²SCAN+rVV10 single point, 2 runs (10 atoms): 10 s (16 k-points) and 26 s (30 k-points, spin-polarised) on 4 vCPUs (Intel Xeon).", "Our DFT code, r²SCAN+rVV10 relaxation, 2 runs (10 atoms): 11 s (120 k-points, 2 steps) and 16 s (30 k-points, 6 steps) on 16 vCPUs (Intel Xeon).", "Our DFT code, r²SCAN+rVV10 single point with band energies, 2 runs (10 atoms, 30 k-points): 8 s (bands at 37 k-points) and 16 s (bands at 80 k-points) on 16 vCPUs (Intel Xeon).", "Our DFT code, r²SCAN+rVV10+SOC single point with band energies, 2 runs (10 atoms, 16 k-points): 14 s (with a search for the band edges over many further k-points) and 20 s (bands at 10 k-points) on 16 vCPUs (Intel Xeon).", "Together these used 26 vCPU-minutes."]}}